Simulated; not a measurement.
{"formula": "C8H6N6O5", "space_group": "P-1", "property": "spin–orbit splittings at the band edges", "method": {"name": "r²SCAN with spin–orbit coupling", "program": "dft", "known_error": "In our tests on 11 semiconductors with no atom heavier than tellurium, r²SCAN's split-off energies were typically 5% under the measured ones (in Carrier and Wei, arXiv:cond-mat/0403409), while its gaps are usually too narrow, and its spin splittings have had only one test against measurement (Sakano et al., arXiv:1205.3005)."}, "notes": ["The bands, and so the gap, were made self-consistent with spin–orbit coupling, with no atom moved.", "The crystal has an inversion, which with time reversal keeps every level twofold, so no band's spins are split.", "Coordinates of k are in the reciprocal axes of the conventional cell.", "The remaining notes are on the crystal's structure and ground state.", "In a crystal of molecules, the gap in r²SCAN+rVV10 was typically 35 to 45% narrower than by G₀W₀ in our tests."], "structure": {"cell": {"a": 6.81, "b": 8.408, "c": 10.165, "alpha": 84.6, "beta": 74.84, "gamma": 62.98}, "sites": [["C", "2i", 0.1449, 0.1446, 0.1828], ["C", "2i", 0.1536, 0.5549, 0.7209], ["C", "2i", 0.178, 0.0398, 0.2988], ["C", "2i", 0.1998, 0.0705, 0.0546], ["C", "2i", 0.2601, 0.1878, 0.4484], ["C", "2i", 0.2631, 0.8549, 0.2791], ["C", "2i", 0.2813, 0.887, 0.0428], ["C", "2i", 0.3111, 0.777, 0.1533], ["H", "2i", 0.1687, 0.1554, 0.9677], ["H", "2i", 0.209, 0.2145, 0.5577], ["H", "2i", 0.234, 0.3112, 0.3939], ["H", "2i", 0.2659, 0.597, 0.6473], ["H", "2i", 0.3746, 0.6344, 0.1416], ["H", "2i", 0.4369, 0.0898, 0.4171], ["O", "2i", 0.1167, 0.1144, 0.4223], ["O", "2i", 0.288, 0.5981, 0.3893], ["O", "2i", 0.3226, 0.9054, 0.8108], ["O", "2i", 0.3676, 0.7752, 0.4829], ["O", "2i", 0.3554, 0.6548, 0.9048], ["N", "2i", -0.0008, 0.4059, 0.8488], ["N", "2i", 0.0454, 0.3324, 0.1981], ["N", "2i", 0.1401, 0.43, 0.1177], ["N", "2i", 0.1841, 0.3908, 0.7492], ["N", "2i", 0.3086, 0.735, 0.3929], ["N", "2i", 0.3249, 0.8094, 0.9097]], "relaxed_in": "r²SCAN+rVV10", "starting_structure": "a measured one from the Crystallography Open Database"}, "values": {"r²SCAN_gap_without_the_coupling_eV": 2.84, "r²SCAN_gap_with_the_coupling_eV": 2.84, "valence_top_at": "Γ", "conduction_bottom_at": "zone-boundary point k = (0, 0, 0.5)", "valence_spin_splitting_meV": 0, "valence_spin_splitting_coefficient_α_eV_Å": 0, "conduction_spin_splitting_meV": 0, "conduction_spin_splitting_coefficient_α_eV_Å": 0}, "ground_state": {"method": "r²SCAN+rVV10", "program": "dft", "energy_above_hull_meV_per_atom": 567, "magnetic_order": "none"}, "notes_on_the_results": {"notes": ["Without the coupling, neither edge is a threefold level that lies clear of the other bands, so no split-off energy is given.", "The remaining notes are on the crystal's structure and ground state.", "Its volume ends 6% smaller than in the measured structure from which it began. The calculation leaves out thermal and zero-point expansion."]}, "run_times": {"this_property": ["r²SCAN single point, 2 runs (50 atoms): 5 s (24 k-points) and 28 s (90 k-points) on 16 vCPUs.", "r²SCAN single point with band energies, 2 runs (50 atoms, 24 k-points): 10 s (bands at 29 k-points) and 13 s (bands at 93 k-points) on 16 vCPUs (AMD EPYC).", "r²SCAN+SOC single point with band energies (50 atoms, 24 k-points, with a search for the band edges over many further k-points): 20 s on 16 vCPUs (AMD EPYC).", "Together these used 20 vCPU-minutes."]}}